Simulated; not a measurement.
{"series": "XPS lines: the dangling bonds of one stack, in a stack of HfO₂ on Ge(001)", "what_changes": "its site. The atom with the hole differs too, as each member says", "about": "These values are gathered from the members' own records, and the series may have further members that aren't given here. A pair of members is compared in the methods that have both. The methods disagree on it if two put it in opposite orders, each by more than any stated margin, and it's otherwise too close to tell if one is within that margin. Signs are counted likewise. A percentage is null where the mean size is within the margin. Agreement between methods doesn't show that they're right.", "quantities": [{"quantity": "the change that the defect makes in an atom's Ge 2p binding energy, in eV, with the defect in charge −1", "methods_and_checks": ["XPS binding energies by ΔSCF in VASP 6.6.1, with plane waves to 420 eV and PAW potentials, in the screened hybrid HSE06, the meta-GGA r²SCAN and the GGA PBEsol, each self-consistent. A binding energy is the total energy with one core electron taken from one atom, less the ground state's, with the atoms held. The valence electrons relax about the hole. The hole is spherical and has no spin, and the other core electrons are frozen, so there are no multiplets, spin–orbit splittings, satellites or widths. The structures were relaxed beforehand in our DFT code's HSE06. The runs have the one k-point (¼, ¼, ¼). The electron leaves the cell, and the hole's periodic images are removed by this study's own solution of Komsa and Pasquarello's model, with the layers' calculated optical permittivities. That leaves a lone hole at its nearest interface, with the thick layer on each side going on for ever, and with any layer of under 8.5 Å between them as it is. No layer has free carriers. The defect has the lowest form that a search found near its site, from starts that were built by rule or proposed by learned potentials. It's named as it was built, and its bonds show what it became. Only a few of the added and near atoms have a hole. Most near ones were picked for a bond to an added atom or for the largest change of their potential in our DFT code, so they aren't typical. Each charge has the spin that a search for lower electronic states found in our DFT code, and keeps it with the hole. Of the charges that stayed at the defect, those given are up to three that HSE06 has lowest as the Fermi level crosses the gap of Ge, with the one at its top, and the neutral one of a bare O vacancy. None under −4 was tried, and those over +4 only for some impurities and added protons. The defect's own images are removed by that model too, with static permittivities, and its cell is lined up with the clean stack at the far atoms. Each binding energy is calculated as a difference from the same line in a gas. A shift uses no measured value. The valence edge of Ge is its bulk's, at the layer's middle in the clean stack, in each functional's own bands, and a crystal's includes spin–orbit coupling. Its distance from this cell's last filled level is our DFT code's, with r²SCAN's for PBEsol. A measurement from the Fermi level is higher by that level's height over the edge. Against measurements, this study's HSE06 values (r²SCAN's at metals) were off on average by 0.32 eV (28.4%) in 55 shifts of atoms at interfaces or defects (with the right sign in 50 of the 51 of 0.3 eV or more), 0.33 eV (12.1%) in 16 shifts between layers (with the right sign in 16 of the 16 of 0.3 eV or more) and 0.42 eV (42% of a typical shift of 1 eV) in 38 lines counted from another element's or from a metal's Fermi level. Our marks are 25% with nine right signs in ten for each of the first two groups, and 0.5 eV for the third. By those, the first misses. Without GeO₂'s values, whose miss led us to change Ge's PAW file, the first group was 0.29 eV (26.6%) off, and the first misses. 49 more measured values have no calculated one. A measured peak's assignment to a bonding is itself often inferred, and some were measured on another shell, as Ga's and Ge's 3d. Of the shifts in the first two groups, Ge's 5 were 0.70 eV (39%) off, too small. As a test of the frozen core, HSE06's shifts between gas molecules were set against all-electron ΔSCF in PySCF: Ge 2p was, on average over 4 shifts, 0.04 eV (1%) too large. Each value is one atom's, in one small model, and atoms of one bonding differ by a few tenths of an eV in a glass. The core is frozen but for the hole."], "members": [{"member": "a dangling bond on Ge, backed by three Ge (built at H107), 0.2 Å into the Ge from interface 2: Ge5, 0.0 Å from the defect's centre, with bonds to three Ge", "HSE06": -0.92, "r²SCAN": -0.92, "PBEsol": -0.77}, {"member": "a dangling bond on Ge, backed by three Ge (built at H94), 0.2 Å into the Ge from interface 1: Ge83, 0.0 Å from the defect's centre, with bonds to three Ge", "note": "With the defect in charge −1, 8 bonds beyond the defect's own atoms have formed or broken, so the changes include a rearrangement of the stack.", "HSE06": -0.84, "r²SCAN": -0.82, "PBEsol": -0.64}], "agreement": {"margin": 0.1, "all methods": {"on_each_member's_sign": {"agree": 2, "disagree": 0}, "on_each_pair's_order": {"agree": 0, "disagree": 0, "too_close_to_tell": 1}}, "r²SCAN against HSE06": {"on_each_member's_sign": {"agree": 2, "disagree": 0}, "on_each_pair's_order": {"agree": 0, "disagree": 0, "too_close_to_tell": 1}, "mean_difference": 0.01, "mean_absolute_difference_as_percent_of_the_mean_size": 1.1, "mean_absolute_difference_in_changes_between_members_as_percent_of_their_mean_size": null}, "PBEsol against HSE06": {"on_each_member's_sign": {"agree": 2, "disagree": 0}, "on_each_pair's_order": {"agree": 0, "disagree": 0, "too_close_to_tell": 1}, "mean_difference": 0.175, "mean_absolute_difference_as_percent_of_the_mean_size": 19.9, "mean_absolute_difference_in_changes_between_members_as_percent_of_their_mean_size": null}}}, {"quantity": "the change that the defect makes in an atom's O 1s binding energy, in eV, with the defect in charge −1", "methods_and_checks": ["XPS binding energies by ΔSCF in VASP 6.6.1, with plane waves to 420 eV and PAW potentials, in the screened hybrid HSE06, the meta-GGA r²SCAN and the GGA PBEsol, each self-consistent. A binding energy is the total energy with one core electron taken from one atom, less the ground state's, with the atoms held. The valence electrons relax about the hole. The hole is spherical and has no spin, and the other core electrons are frozen, so there are no multiplets, spin–orbit splittings, satellites or widths. The structures were relaxed beforehand in our DFT code's HSE06. The runs have the one k-point (¼, ¼, ¼). The electron leaves the cell, and the hole's periodic images are removed by this study's own solution of Komsa and Pasquarello's model, with the layers' calculated optical permittivities. That leaves a lone hole at its nearest interface, with the thick layer on each side going on for ever, and with any layer of under 8.5 Å between them as it is. No layer has free carriers. The defect has the lowest form that a search found near its site, from starts that were built by rule or proposed by learned potentials. It's named as it was built, and its bonds show what it became. Only a few of the added and near atoms have a hole. Most near ones were picked for a bond to an added atom or for the largest change of their potential in our DFT code, so they aren't typical. Each charge has the spin that a search for lower electronic states found in our DFT code, and keeps it with the hole. Of the charges that stayed at the defect, those given are up to three that HSE06 has lowest as the Fermi level crosses the gap of Ge, with the one at its top, and the neutral one of a bare O vacancy. None under −4 was tried, and those over +4 only for some impurities and added protons. The defect's own images are removed by that model too, with static permittivities, and its cell is lined up with the clean stack at the far atoms. Each binding energy is calculated as a difference from the same line in a gas, and put on an absolute scale by the measured O 1s at 539.9 eV in H₂O (as given in Huang, J. Chem. Theory Comput., 20, 7990, 2024). A shift uses no measured value. The valence edge of Ge is its bulk's, at the layer's middle in the clean stack, in each functional's own bands, and a crystal's includes spin–orbit coupling. Its distance from this cell's last filled level is our DFT code's, with r²SCAN's for PBEsol. A measurement from the Fermi level is higher by that level's height over the edge. Against measurements, this study's HSE06 values (r²SCAN's at metals) were off on average by 0.32 eV (28.4%) in 55 shifts of atoms at interfaces or defects (with the right sign in 50 of the 51 of 0.3 eV or more), 0.33 eV (12.1%) in 16 shifts between layers (with the right sign in 16 of the 16 of 0.3 eV or more) and 0.42 eV (42% of a typical shift of 1 eV) in 38 lines counted from another element's or from a metal's Fermi level. Our marks are 25% with nine right signs in ten for each of the first two groups, and 0.5 eV for the third. By those, the first misses. Without GeO₂'s values, whose miss led us to change Ge's PAW file, the first group was 0.29 eV (26.6%) off, and the first misses. 49 more measured values have no calculated one. A measured peak's assignment to a bonding is itself often inferred, and some were measured on another shell, as Ga's and Ge's 3d. Of the shifts in the first two groups, O's 12 were 0.50 eV (32.1%) off. As a test of the frozen core, HSE06's shifts between gas molecules were set against all-electron ΔSCF in PySCF: O 1s was, on average over 15 shifts, 0.02 eV (1%) off. Each value is one atom's, in one small model, and atoms of one bonding differ by a few tenths of an eV in a glass. The core is frozen but for the hole."], "members": [{"member": "a dangling bond on Ge, backed by three Ge (built at H107), 0.2 Å into the Ge from interface 2: O106, 3.7 Å from the defect's centre, with bonds to one Ge and one Hf", "HSE06": -0.34, "r²SCAN": -0.32, "PBEsol": -0.28}, {"member": "a dangling bond on Ge, backed by three Ge (built at H94), 0.2 Å into the Ge from interface 1: O136, 3.4 Å from the defect's centre, with bonds to three Hf", "note": "With the defect in charge −1, 8 bonds beyond the defect's own atoms have formed or broken, so the changes include a rearrangement of the stack.", "HSE06": 0.16, "r²SCAN": 0.16, "PBEsol": 0.18}], "agreement": {"margin": 0.1, "all methods": {"on_each_member's_sign": {"agree": 2, "disagree": 0}, "on_each_pair's_order": {"agree": 1, "disagree": 0}}, "r²SCAN against HSE06": {"on_each_member's_sign": {"agree": 2, "disagree": 0}, "on_each_pair's_order": {"agree": 1, "disagree": 0}, "mean_difference": 0.01, "mean_absolute_difference_as_percent_of_the_mean_size": 4.0, "mean_absolute_difference_in_changes_between_members_as_percent_of_their_mean_size": 4.0}, "PBEsol against HSE06": {"on_each_member's_sign": {"agree": 2, "disagree": 0}, "on_each_pair's_order": {"agree": 1, "disagree": 0}, "mean_difference": 0.04, "mean_absolute_difference_as_percent_of_the_mean_size": 16.0, "mean_absolute_difference_in_changes_between_members_as_percent_of_their_mean_size": 8.0}}}]}